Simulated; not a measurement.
{"formula": "Sc3CuAl3Ge2", "space_group": "P-62m", "property": "Bader charges", "method": {"name": "r²SCAN, with Bader's analysis of the density", "program": "our DFT code", "known_error": "In our tests on over 100 crystals, our DFT code's and VASP's mean charges of an element differed by 0.01 e in the median, and by about 0.3 e at most, in perchlorates, where our DFT code's match a calculation with all the electrons."}, "notes": ["A Bader charge is not an oxidation state: in a salt it's usually smaller, and in an alloy it also counts how the atoms share the space.", "Our own script averages the atoms' charges, and gives any maximum of the density on a bond between two like atoms of a non-metal or metalloid to those atoms.", "Electrons between the atoms, as in an electride, count as an atom's unless the density has a maximum there."], "structure": {"cell": {"a": 6.717, "c": 3.954}, "sites": [["Sc", "3f", 0.4039, 0, 0], ["Cu", "1a", 0, 0, 0], ["Al", "3g", 0.7633, 0, 0.5], ["Ge", "2d", "1/3", "2/3", 0.5]], "relaxed_in": "r²SCAN", "starting_structure": "a calculated one from the Alexandria database"}, "values": {"mean_charges_e": {"Sc": 1.49, "Cu": -2.5, "Al": 0.93, "Ge": -2.38}, "mean_basin_volumes_Å3": {"Sc": 11.6, "Cu": 24.3, "Al": 12.3, "Ge": 29.2}}, "ground_state": {"method": "r²SCAN", "program": "our DFT code", "energy_above_hull_meV_per_atom": 0, "magnetic_order": "none"}, "run_times": {"this_property": ["Our DFT code, r²SCAN single point with Bader charges (9 atoms, 832 k-points): 37 s on 4 vCPUs (AMD EPYC)."]}}